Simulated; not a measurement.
{"formula": "AgMn2Cl6", "space_group": "P-31m", "property": "relaxed structure and formation energy", "method": {"name": "r²SCAN+U (U = 1.7 eV on Mn)", "program": "dft", "known_error": "On oxides and halides with a U in our tests, it missed measured formation enthalpies by 0.03 eV per atom and volumes by 1% on average. Its competing phases and elements may have used any of our builds. Put on one zero, their energies agreed within 0.13 meV per atom in nine of ten, but about one magnetic run in fifty ended in another state."}, "notes": ["A learned potential took the relaxation's first steps, and DFT finished it. No distortion of lower symmetry was looked for, except any that an order of spins or orbitals brings, so the crystal may be unstable against one.", "The hull is built from a list of measured and predicted phases of these elements, in the same method. Most of those were relaxed by a learned potential and then loosely by DFT, which in a few left the potential's cell as it was.", "The energies of the metals with a U, and of O₂, F₂ and Cl₂, each have a shift that is fitted to measured formation enthalpies.", "The states at the Fermi level are averaged over about 0.1 eV.", "The formation energy is relative to fcc Ag, Mn's fitted energy and Cl₂'s fitted energy.", "Our list of phases has no other structure of this formula, so none was compared.", "r²SCAN+U can choose the wrong magnetic order, or give one to a crystal that really has none."], "caution": "Some of these results are doubtful; see the notes after them.", "values": {"formation_energy_eV_per_atom": -1.251, "energy_above_hull_meV_per_atom": 13, "band_gap_eV": 0.0, "states_at_fermi_level_per_eV_per_atom": 0.5, "unenhanced_sommerfeld_coefficient_mJ_per_K2_per_mol_of_atoms": 1.18, "density_g_per_cm3": 3.53, "volume_Å3_per_atom": 22.52, "magnetic_order": "ferromagnetic", "kind_of_order_is_decided_in_this_method": true, "net_moment_μB_per_formula_unit": 9.0, "dimensions_of_bonding": 3, "is_polar": false, "nearest_neighbours_Å": {"Mn–Cl": 2.5, "Ag–Cl": 2.67}, "neighbours": {"Ag": "6 Cl at 2.67 Å [AgCl₆ octahedron]", "Mn": "6 Cl at 2.50 Å [MnCl₆ octahedron]", "Cl": "2 Mn at 2.50 Å and 1 Ag at 2.67 Å"}, "shortest_distances_of_other_pairs_Å": {"Mn–Mn": 3.65}, "lowest_mixture_of_other_formulas": [{"formula": "MnCl2", "space_group": "R-3m", "share_of_atoms": 0.556, "formation_energy_eV_per_atom": -1.637, "structure_is_from": "the Materials Project"}, {"formula": "Ag3Cl5", "space_group": "C2/m", "share_of_atoms": 0.296, "formation_energy_eV_per_atom": -0.569, "structure_is_by_analogy": true}, {"formula": "MnCl3", "space_group": "P-1", "share_of_atoms": 0.148, "formation_energy_eV_per_atom": -1.249, "structure_is_by_analogy": true}], "energy_above_that_mixture_meV_per_atom": 13}, "structure": {"cell": {"a": 6.326, "c": 5.848}, "sites": [["Ag", "1a", 0, 0, 0], ["Mn", "2d", "1/3", "2/3", 0.5], ["Cl", "6k", 0.3464, 0, 0.2609]], "relaxed_in": "r²SCAN+U (U = 1.7 eV on Mn)", "before_relaxation": {"source": "a calculated one from the Alexandria database", "space_group": "P-31m", "cell": {"a": 6.324, "c": 5.986}, "sites": [["Ag", "1a", 0, 0, 0], ["Mn", "2d", "1/3", "2/3", 0.5], ["Cl", "6k", 0.3557, 0, 0.269]]}}, "notes_on_the_results": {"notes": ["Through its 6 Cl, Ag shares corners with 12 Mn. Through its 6 Cl, Mn shares edges with 3 Mn, and corners with 6 Ag.", "The relaxed crystal is itself among the listed phases, one from Alexandria.", "The Mn ions lie on a symmetry axis and, by a rough count from the net moment, may have their d level partly filled. Uniform strains that split it led to no clearly lower state, but no run started from a Jahn–Teller distortion that alternates from ion to ion. So r²SCAN+U could have missed a gap that needs such a distortion, or an order of the orbitals or charges.", "Occupations of the d shells' natural orbitals, out of 1 for each spin, with U = 1.7 eV on Mn: Mn, majority 1.00 × 3, 0.95 × 2 and minority 0.11 × 2, 0.03 × 3.", "The electrons with a U may settle in several states, and this is the lowest that a search found in this cell.", "The crystal comes out as a metal with its U, which suits insulators: a U favours moments, and an order of charges or orbitals that would open a gap can be missed."]}, "run_times": {"relaxation_and_ground_state": ["The learned potential PET-OMat, first guess at the structure, which DFT may not use (9 atoms): 10 s on 4 vCPUs (Intel Xeon).", "r²SCAN+U single point, 16 runs (spin-polarised): from 7 s (9 atoms, 4×4×4 k-mesh) to 46 s (18 atoms, 24 k-points) on 4 vCPUs (Intel Xeon), summing to 5.4 min.", "r²SCAN+U single point, 11 runs (spin-polarised): from 6 s (18 atoms, 75 k-points, light settings) to 44 s (18 atoms, 288 k-points) on 16 vCPUs (Intel Xeon), summing to 4.0 min.", "r²SCAN+U search for the lowest filling of the orbitals, 3 runs (spin-polarised, light settings): from 6 s (9 atoms, 3×3×3 k-mesh) to 45 s (18 atoms, 8 k-points) on 4 vCPUs (Intel Xeon), summing to 67 s.", "r²SCAN+U relaxation, 4 runs (spin-polarised): from 12 s (9 atoms, 252 k-points, 5 steps) to 32 s (18 atoms, 108 k-points, 9 steps) on 16 vCPUs, summing to 94 s.", "r²SCAN+U single point with band energies, 3 runs (9 atoms, 576 k-points, spin-polarised): from 10 s (bands at 18 k-points) to 15 s (bands at 138 k-points) on 16 vCPUs (Intel Xeon), summing to 36 s.", "Together these used 2.1 vCPU-hours."]}}